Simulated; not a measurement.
{"subject": "4H-SiC with P on 2.08% of the Si sites (1.0×10²¹ cm⁻³)", "series": ["Dopants on 2.08% of the Si sites of 4H-SiC (1.0×10²¹ cm⁻³)", "P on Si in 4H-SiC"], "host": {"name": "4H-SiC", "space_group": "P6_3mc", "conventional_vectors_ang": {"a": [1.539, -2.665, 0.0], "b": [-3.078, 0.0, 0.0], "c": [0.0, 0.0, -10.077]}, "about": "Its lattice was relaxed beforehand in our DFT code, with r²SCAN.", "conduction_edge_at": "M", "valence_edge_at": "Γ"}, "cell": {"about": "One neutral dopant in a periodic cell with the undoped lattice, so the dopants form an ordered array, all of them substitutional, with no pairs, clusters or compensating defects. It doesn't show whether so much can be dissolved, or how much of it would be active in a real sample. In particular, one neutral dopant can't form a negative DX centre by taking another's electron.", "formula": "Si47C48P", "nearest_dopants_apart_ang": 10.1, "vectors_ang": [[0.0, 0.0, -10.077], [-9.233, -5.331, 0.0], [-9.233, 5.331, 0.0]]}, "structure": {"method": "r²SCAN in VASP 6.6.1 (our patched build), on a k-mesh of 3×3×3, through Γ, with our own optimiser. PBEsol first relaxed 12 starts with no symmetry in a cell of 72 atoms: the dopant on each of the 2 distinct sites, and on the best one or two, with its neighbours moved out or in, with a bond broken in either of two ways, and shaken. r²SCAN then relaxed the lowest few there, each with the symmetry that it nearly had, and the best once more with no symmetry and a bond stretched. The lowest, and up to three others that might be lower at this concentration, were then relaxed in this cell. A form with less symmetry is taken only if it's lower by about 0.03 eV. In r²SCAN, a dopant whose valence differs from the replaced atom's began with a moment, and unless one is given lost it, or was lower without it. A hybrid's own relaxation, which wasn't run, might trap a carrier that this leaves free.", "site": "Si 2a, beside 4 C (quasi-cubic)", "point_group": "3m", "keeps_the_site's_symmetry": true, "dopant's_move_ang": 0.0, "bonds_ang": ["C 1.821", "C 1.821", "C 1.821", "C 1.824"], "the_replaced_atom's_bonds_ang": ["C 1.883", "C 1.883", "C 1.883", "C 1.889"], "atoms_near_the_dopant_ang": ["P 0.000 0.000 0.000", "C 0.000 -1.717 -0.607", "C 1.487 0.859 -0.607", "C -1.487 0.859 -0.607", "C 0.000 0.000 1.824", "Si -1.554 -0.897 2.508", "Si -3.083 -0.015 0.009", "Si 1.554 -2.662 0.009", "Si -1.554 -2.662 0.009", "Si 1.528 2.677 0.009", "Si 0.000 1.794 2.508", "Si -1.528 2.677 0.009", "Si 3.083 -0.015 0.009", "Si 1.554 -0.897 2.508", "Si 0.000 -1.768 -2.536", "Si 1.531 0.884 -2.536", "Si -1.531 0.884 -2.536", "C 0.000 0.000 -3.163", "C -3.079 0.000 1.887", "C 1.539 -2.667 1.887", "C -1.539 -2.667 1.887", "C 1.540 2.667 1.887", "C -1.540 2.667 1.887", "C 3.079 0.000 1.887", "C -3.083 -1.780 -0.627", "C 0.000 3.560 -0.627", "C 3.083 -1.780 -0.627"], "other_forms": [{"energy_over_it_eV": 0.04, "site": "Si 2b, beside 4 C (hexagonal)", "point_group": "3m", "keeps_the_site's_symmetry": true, "dopant's_move_ang": 0.01, "bonds_ang": ["C 1.823", "C 1.823", "C 1.823", "C 1.836"]}], "notes": ["Another site or form lies close, and the other methods might prefer it."]}, "lattice_strain": {"method": "r²SCAN in VASP 6.6.1 (our patched build): the doped cell's stress, less the undoped cell's and corrected for the plane waves' cutoff and the forces left on its atoms, over the host's stiffness. This is the strain that would free the cell, to first order, averaged over the dopant's orientations. It includes the free carriers' own effect. The bands below are at the undoped lattice, and the gap's further change is the undoped host's under this strain, in r²SCAN.", "known_error": "Against measured lattices, for 17 dopants in Si, Ge, diamond, GaAs, GaSb and two oxides, the median error in the strain over the dopants' density was 0.25 Å³, or 9%, with every sign right, which passed our check. In those oxides, Nb's in SrTiO₃ was 1% too large, and Sn's in In₂O₃ 37% too small. It has no layered host.", "mean_linear_strain_percent": -0.063, "by_axis_percent": {"across c": -0.068, "along c": -0.053}, "linear_strain_over_the_dopants'_density_ang3": -0.63, "gap's_further_change_eV": 0.0}, "bands": {"method": "Each method is a self-consistent run in VASP 6.6.1 (our patched build) on the structure above, with a Gaussian smearing of 0.08 eV and no spin–orbit coupling. Our own script unfolds its orbitals by projecting them on the host's Bloch states. A doped cell's band edge is where most of the weight of the host's edge state has gone, so the dopant's own states may lie in the gap beyond it. Where the dopant splits degenerate states, an edge or valley is the mean of those that fold onto one k-point of the cell. Changes are from the same cell with no dopant, and an edge's own shift is against the mean potential at the cores of the host's atoms beyond the dopant's neighbours. A share on an atom is that of the weight within all the atoms' spheres. Carriers count as free where over half of their orbital (or 35%, if that gives a whole number of them) lies on the host's few states nearest the edge, or nearly all on its nearest dozen, and the edge itself holds some. Two filled orbitals that share one such state evenly count as one. The plane waves reach 430 eV, with the PAW files C_GW, P_GW and Si_GW. The undoped host's Fermi surface for that many carriers comes from fine k-meshes of its primitive cell, in the same method, at 0 K, and gives the rigid bands' values. The unfolded band's shift and slope at 2 pairs of k-points then give the values with the dopant, and those with the same carriers in a uniform background in its place. Those points lie away from the array's Bragg planes, on HSE06's surface for the nearest of 0.5, 1, 2 or 3 carriers in the cell. An ordered array also slows an orbital just by mixing in the host's states that it folds nearby, as a random alloy wouldn't. So the slope is divided by that which the same mixture of up to 14 of the nearest would have in the rigid bands. The Fermi level and the edges keep the array's repulsion between those states, except among nearly level ones, whose mean is taken. The optical mass is ne²/ε₀ωp², with ωp unscreened, so a measured plasma edge lies lower by about √ε∞. It has no enhancement by phonons. None of these functionals has the carriers' dynamical screening, which narrows a real doped crystal's gap, and only the hybrid has part of their exchange. The array folds host states near the conduction edge onto each other, and the dopant's self-consistent potential mixes them. The scattering potential is the root-mean-square matrix element between those that first become nearly level, about 0.00 eV from the edge and 1.18 Å⁻¹ apart, times the cell's volume. Where a second band is nearly level at the same wavevector, the mean includes the element with it too, which may be zero by symmetry. In the Born approximation the rate of scattering between them goes as its square. It isn't a mobility, and says nothing of scattering between other states. It's left out where the dopant mixes them strongly with further levels.", "known_error": "The masses missed our check against measured plasma energies: for 10 pairs of host and dopant, HSE06's median error was 32%, and the meta-GGAs' 19 to 34%. In HSE06, Mo in In₂O₃ got no mass, and counts as a miss. P in Ge was within 1%, Sn in In₂O₃ about 10% too light, C in GaAs 45% too heavy, and Nb in SrTiO₃ 65% too light. Two labs' masses for Al in ZnO themselves differ by a factor of 1.8. The rise of the absorption edge, or of the Fermi level over the valence edge, missed our check: for 10 donors in oxides and GaN, HSE06's was always above the measured one, by a median of 0.24 eV, or 82%, and the meta-GGAs' by 0.23 to 0.29 eV. It had the right order in 39 of the 41 pairs of one lab's samples that differ by over 0.05 eV. The gap's narrowing by carriers missed our check: for Si in β-Ga₂O₃ and Zn in GaAs, HSE06 gave only about 12% of that inferred from measurements, and the meta-GGAs about 5%. In our tests on F in ZnO and Al in Si, a cutoff of 620 eV with finer grids moved the meta-GGAs' change of gap, Fermi level and mass by at most 1%. For Al in 54 atoms of Si, a finer k-mesh moved HSE06's by 3%, 1% and under 1%. The array's shape matters. For 147 dopants in two shapes of cell, scaled to one concentration, r²SCAN's change of gap differed by a median of 0.012 eV (28% of it), and for one in ten by over 0.04 eV, or more than its own size. Between two shapes of cell, for 120 donors and acceptors in r²SCAN, the dopant's effect on the Fermi level differed by a median of 0.006 eV (2% of its depth), and for one in ten by over 0.04 eV (9%). Its effect on the mass differed by under 4% of the mass for nine in ten.", "HSE06, a screened hybrid": {"k_mesh": "2×2×2, shifted off Γ", "spin": "It was run without spin.", "outcome": "Each dopant gives 1 free electron to the host's conduction band, or 1.0×10²¹ cm⁻³.", "undoped_gap_eV": 3.136, "gap_change_eV": -0.028, "conduction_edge": {"shift_eV": -0.061, "weight_kept_percent": 99, "on_the_dopant_percent": 3.1, "split_between": [{"shift_eV": -0.106, "weight_percent": 33}, {"shift_eV": -0.049, "weight_percent": 62}]}, "valence_edge": {"shift_eV": -0.034, "weight_kept_percent": 99, "on_the_dopant_percent": 0.5}, "free_electrons": {"with_the_dopant": {"fermi_level_above_the_conduction_edge_eV": 0.327, "fermi_level_above_the_valence_edge_eV": 3.435, "optical_mass_in_electron_masses": 0.428, "unscreened_plasma_energy_eV": 1.8}, "undoped_in_a_uniform_background": {"gap_change_eV": -0.034, "fermi_level_above_the_conduction_edge_eV": 0.334, "optical_mass_in_electron_masses": 0.415, "unscreened_plasma_energy_eV": 1.83}, "undoped_with_rigid_bands": {"fermi_level_above_the_conduction_edge_eV": 0.329, "optical_mass_in_electron_masses": 0.42, "optical_mass_by_axis": {"across c": 0.363, "along c": 0.612}, "unscreened_plasma_energy_eV": 1.82, "states_at_the_fermi_level_per_eV_cm3": 6.5e+21}}, "band_at_the_fermi_surface": {"slope_over_the_undoped_band's": 0.98, "at_each_pair_of_k_points": [1.0, 0.97], "with_only_the_seven_nearest_put_down_to_the_array": 0.98, "with_the_array's_own_slowing": 0.99, "weight_kept_percent": 98, "on_the_dopant_percent": 3.7, "mostly_in_its_shell": "s", "on_the_replaced_atom_when_undoped_percent": 1.3}, "scattering_potential_for_electrons_eV_ang3": 19.0}, "r²SCAN, a meta-GGA": {"k_mesh": "5×5×5, through Γ", "spin": "It was run without spin.", "outcome": "Each dopant gives 1 free electron to the host's conduction band, or 1.0×10²¹ cm⁻³.", "undoped_gap_eV": 2.605, "gap_change_eV": -0.011, "conduction_edge": {"shift_eV": -0.045, "weight_kept_percent": 99, "on_the_dopant_percent": 3.3, "split_between": [{"shift_eV": -0.083, "weight_percent": 33}, {"shift_eV": -0.037, "weight_percent": 62}]}, "valence_edge": {"shift_eV": -0.035, "weight_kept_percent": 99, "on_the_dopant_percent": 0.5}, "free_electrons": {"with_the_dopant": {"fermi_level_above_the_conduction_edge_eV": 0.328, "fermi_level_above_the_valence_edge_eV": 2.922, "optical_mass_in_electron_masses": 0.44, "unscreened_plasma_energy_eV": 1.78}, "undoped_in_a_uniform_background": {"gap_change_eV": -0.009, "fermi_level_above_the_conduction_edge_eV": 0.332, "optical_mass_in_electron_masses": 0.428, "unscreened_plasma_energy_eV": 1.8}, "undoped_with_rigid_bands": {"fermi_level_above_the_conduction_edge_eV": 0.331, "optical_mass_in_electron_masses": 0.428, "optical_mass_by_axis": {"across c": 0.373, "along c": 0.609}, "unscreened_plasma_energy_eV": 1.8, "states_at_the_fermi_level_per_eV_cm3": 6.6e+21}, "rigid_bands'_change_with_spin_orbit_coupling": {"fermi_level's_depth_eV": 0.0, "optical_mass_percent": 0}}, "band_at_the_fermi_surface": {"slope_over_the_undoped_band's": 0.97, "at_each_pair_of_k_points": [1.0, 0.96], "with_only_the_seven_nearest_put_down_to_the_array": 0.97, "with_the_array's_own_slowing": 0.98, "weight_kept_percent": 98, "on_the_dopant_percent": 3.8, "mostly_in_its_shell": "p", "on_the_replaced_atom_when_undoped_percent": 1.2}, "scattering_potential_for_electrons_eV_ang3": 18.0}, "TASK, a meta-GGA made for band gaps": {"k_mesh": "5×5×5, through Γ", "spin": "It was run without spin.", "outcome": "Each dopant gives 1 free electron to the host's conduction band, or 1.0×10²¹ cm⁻³.", "undoped_gap_eV": 2.954, "gap_change_eV": -0.029, "conduction_edge": {"shift_eV": -0.065, "weight_kept_percent": 99, "on_the_dopant_percent": 3.4, "split_between": [{"shift_eV": -0.108, "weight_percent": 33}, {"shift_eV": -0.053, "weight_percent": 64}]}, "valence_edge": {"shift_eV": -0.036, "weight_kept_percent": 99, "on_the_dopant_percent": 0.5}, "free_electrons": {"with_the_dopant": {"fermi_level_above_the_conduction_edge_eV": 0.376, "fermi_level_above_the_valence_edge_eV": 3.301, "optical_mass_in_electron_masses": 0.422, "unscreened_plasma_energy_eV": 1.81}, "undoped_in_a_uniform_background": {"gap_change_eV": -0.026, "fermi_level_above_the_conduction_edge_eV": 0.382, "optical_mass_in_electron_masses": 0.416, "unscreened_plasma_energy_eV": 1.83}, "undoped_with_rigid_bands": {"fermi_level_above_the_conduction_edge_eV": 0.38, "optical_mass_in_electron_masses": 0.415, "optical_mass_by_axis": {"across c": 0.37, "along c": 0.55}, "unscreened_plasma_energy_eV": 1.83, "states_at_the_fermi_level_per_eV_cm3": 6.1e+21}}, "band_at_the_fermi_surface": {"slope_over_the_undoped_band's": 0.98, "at_each_pair_of_k_points": [1.01, 0.97], "with_only_the_seven_nearest_put_down_to_the_array": 0.98, "with_the_array's_own_slowing": 0.99, "weight_kept_percent": 96, "on_the_dopant_percent": 4.1, "mostly_in_its_shell": "p", "on_the_replaced_atom_when_undoped_percent": 1.2}, "scattering_potential_for_electrons_eV_ang3": 21.0}, "LAK, a meta-GGA made for gaps and bonding": {"k_mesh": "5×5×5, through Γ", "spin": "It was run without spin.", "outcome": "Each dopant gives 1 free electron to the host's conduction band, or 1.0×10²¹ cm⁻³.", "undoped_gap_eV": 3.008, "gap_change_eV": -0.028, "conduction_edge": {"shift_eV": -0.062, "weight_kept_percent": 99, "on_the_dopant_percent": 3.8, "split_between": [{"shift_eV": -0.105, "weight_percent": 32}, {"shift_eV": -0.055, "weight_percent": 61}]}, "valence_edge": {"shift_eV": -0.035, "weight_kept_percent": 99, "on_the_dopant_percent": 0.5}, "free_electrons": {"with_the_dopant": {"fermi_level_above_the_conduction_edge_eV": 0.322, "fermi_level_above_the_valence_edge_eV": 3.302, "optical_mass_in_electron_masses": 0.452, "unscreened_plasma_energy_eV": 1.75}, "undoped_in_a_uniform_background": {"gap_change_eV": -0.025, "fermi_level_above_the_conduction_edge_eV": 0.326, "optical_mass_in_electron_masses": 0.44, "unscreened_plasma_energy_eV": 1.78}, "undoped_with_rigid_bands": {"fermi_level_above_the_conduction_edge_eV": 0.324, "optical_mass_in_electron_masses": 0.442, "optical_mass_by_axis": {"across c": 0.386, "along c": 0.622}, "unscreened_plasma_energy_eV": 1.77, "states_at_the_fermi_level_per_eV_cm3": 6.7e+21}}, "band_at_the_fermi_surface": {"slope_over_the_undoped_band's": 0.98, "at_each_pair_of_k_points": [1.01, 0.96], "with_only_the_seven_nearest_put_down_to_the_array": 0.97, "with_the_array's_own_slowing": 0.98, "weight_kept_percent": 97, "on_the_dopant_percent": 4.3, "mostly_in_its_shell": "p", "on_the_replaced_atom_when_undoped_percent": 1.3}, "scattering_potential_for_electrons_eV_ang3": 21.0}, "agreement": "The methods agree on the number of free carriers. At the undoped lattice the gap narrows in HSE06, r²SCAN, TASK and LAK. Against the rigid bands', the optical mass changes by no more than 8% in HSE06, r²SCAN, TASK and LAK."}, "run_times": ["PBEsol relaxation of a doped cell in VASP, 12 runs (72 atoms): 176 to 496 s each on 8 vCPUs (AMD EPYC, Intel Xeon).", "r²SCAN relaxation of a doped cell in VASP, 3 runs (72 atoms): 605 to 1,902 s each on 32 vCPUs (AMD EPYC).", "r²SCAN relaxation of a doped cell in VASP, 2 runs (96 atoms): 1,145 to 1,170 s each on 16 vCPUs (Intel Xeon).", "r²SCAN bands of the doped cell in VASP (96 atoms): 948 s on 32 vCPUs (AMD EPYC).", "r²SCAN stress of the doped cell in VASP (96 atoms): 1,607 s on 32 vCPUs (AMD EPYC).", "r²SCAN stress of the undoped cell in VASP (96 atoms): 1,044 s on 32 vCPUs (AMD EPYC).", "r²SCAN bands of the undoped cell in VASP (96 atoms): 635 s on 32 vCPUs (AMD EPYC).", "r²SCAN bands of the undoped cell with carriers in a uniform background in VASP (96 atoms): 962 s on 32 vCPUs (AMD EPYC).", "TASK bands of the doped cell in VASP (96 atoms): 852 s on 32 vCPUs (AMD EPYC).", "TASK bands of the undoped cell in VASP (96 atoms): 754 s on 32 vCPUs (AMD EPYC).", "TASK bands of the undoped cell with carriers in a uniform background in VASP (96 atoms): 435 s on 32 vCPUs (AMD EPYC).", "LAK bands of the doped cell in VASP (96 atoms): 1,019 s on 32 vCPUs (AMD EPYC).", "LAK bands of the undoped cell in VASP (96 atoms): 668 s on 32 vCPUs (AMD EPYC).", "LAK bands of the undoped cell with carriers in a uniform background in VASP (96 atoms): 512 s on 32 vCPUs (AMD EPYC).", "HSE06 bands of the doped cell in VASP (96 atoms): 2,441 s on 32 vCPUs (AMD EPYC).", "HSE06 bands of the undoped cell in VASP (96 atoms): 3,834 s on 32 vCPUs (AMD EPYC).", "HSE06 bands of the undoped cell with carriers in a uniform background in VASP (96 atoms): 2,711 s on 32 vCPUs (Intel Xeon)."]}